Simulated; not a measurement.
{"formula": "CaPd3O4", "space_group": "Pm-3n", "property": "surface energy and work function", "of": {"face": "(1 1 0)", "termination": "half a plane of CaO2, with Pd at 1.02 Å beneath it as cut"}, "method": {"name": "r²SCAN on a slab", "program": "dft", "known_error": "In our r²SCAN tests, work functions were 0.2 eV too low on average and up to 0.7 (37 faces of 16 crystals), and five elements' mean surface energies within 21% of measurement; compounds' are untested."}, "notes": ["The surface stress is rough: in our test on one face of a metal, it went from 0.8 to 1.9 N/m with the mesh and the thickness.", "The cut leaves half of one plane on each side, and a face that ends in a whole plane can have very different values.", "The cut breaks 17.0 Ca–O (2.49 Å), 8.5 Pd–O (2.04 Å) and 4.3 Pd–Pd (2.88 Å) bonds per nm², for the two new faces together.", "The slab is bare and stoichiometric. A learned potential (PET-OMat) chose its cut and starting positions, from which r²SCAN relaxed it. A reconstruction may have been missed, and no other thickness was tried."], "caution": "The crystal's structure or ground state is in some doubt; see the notes after the results.", "values": {"surface_energy_J_per_m2": 1.78, "work_function_eV": 4.29, "tensile_surface_stress_averaged_over_directions_N_per_m": 2.0, "outer_atoms_move_out_from_slab_middle_A": {"Ca": -0.13, "O": -0.08}}, "structure": {"cell": {"a": 5.762}, "sites": [["Ca", "2a", 0, 0, 0], ["Pd", "6c", 0.25, 0, 0.5], ["O", "8e", 0.25, 0.25, 0.25]], "relaxed_in": "r²SCAN", "starting_structure": "a measured one from the Crystallography Open Database", "slab": {"atoms": 48, "thickness_A": 12.2, "surface_cell": {"a": 5.76, "b": 8.15, "gamma": 90.0}}}, "ground_state": {"method": "r²SCAN", "program": "dft", "energy_above_hull_meV_per_atom": 0, "magnetic_order": "none"}, "notes_on_the_results": {"notes": ["Another cut of this face gives 1.84 J/m², as the mean of its two sides.", "The remaining notes are on the crystal's structure and ground state.", "The ground state's bands, in r²SCAN, touch or overlap only slightly, and that functional can close a real gap."]}, "run_times": {"this_property": ["The learned potential PET-OMat, first guess at the structure, which DFT may not use (16 atoms): 11 s on 4 vCPUs (Intel Xeon).", "The learned potential PET-OMat, screening and relaxations of candidate slabs, 4 runs (at most 112 atoms): from 50 s (1 face) to 7.7 min (7 faces) on 16 vCPUs (AMD EPYC), summing to 13 min.", "r²SCAN relaxation in a fixed cell, 4 runs (cell with vacuum): from 43 s (48 atoms, 35 k-points, 4 steps) to 64 s (64 atoms, 25 k-points, 7 steps) on 16 vCPUs (AMD EPYC), summing to 3.7 min.", "r²SCAN single point, 4 runs: from 48 s (64 atoms, 49 k-points, cell with vacuum) to 82 s (48 atoms, 70 k-points, cell with vacuum) on 16 vCPUs, summing to 4.2 min.", "r²SCAN single point, 2 runs (16 atoms): 90 s (1,120 k-points) and 2.5 min (980 k-points) on 4 vCPUs.", "r²SCAN single point (48 atoms, 70 k-points, cell with vacuum): 5 s on one H100 GPU.", "Together these used 5.8 vCPU-hours and 5 s of an H100.", "These runs were for 4 cuts of its faces together."]}}